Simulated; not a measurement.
{"formula": "MnNi15Zn4", "space_group": "P4/mmm", "property": "electric field gradients and quadrupole couplings", "method": {"name": "r²SCAN", "program": "our DFT code", "known_error": "In our tests on 74 crystals, none a known magnet or with a U, 83 quadrupole couplings lay typically 10% from the measured ones, but small ones can be far off, and in four salts with nearly degenerate d orbitals Fe's Mössbauer splittings were mostly 1.6 to 3 times too large."}, "notes": ["The gradients are for atoms at rest. Vzz is the tensor's principal value of largest size. A coupling is the size of eQVzz/h, for the isotope's tabulated quadrupole moment Q (Stone, IAEA, INDC(NDS)-0833, 2021). A site's number counts its element's sites in the structure's order.", "The gradients are those of the magnetic state, whose order, uneven filling of the orbitals or slight distortion can give a site a gradient or an asymmetry that the structure's symmetry forbids. Where it makes a site's atoms differ, the largest is given. An NQR line leaves out the hyperfine field of that order, which would split it.", "The remaining notes are on the crystal's structure and ground state.", "r²SCAN can give a metal moments that are too large, or that the real one lacks, and can choose the wrong order."], "caution": "Some of these results are doubtful; see the notes after them.", "structure": {"cell": {"a": 3.539, "c": 17.612}, "sites": [["Mn", "1a", 0, 0, 0], ["Ni", "1c", 0.5, 0.5, 0], ["Ni", "2e", 0, 0.5, 0.5], ["Ni", "2h", 0.5, 0.5, 0.2], ["Ni", "2h", 0.5, 0.5, 0.4001], ["Ni", "4i", 0, 0.5, 0.1004], ["Ni", "4i", 0, 0.5, 0.3003], ["Zn", "2g", 0, 0, 0.2008], ["Zn", "2g", 0, 0, 0.4001]], "relaxed_in": "r²SCAN", "starting_structure": "a calculated one from the Alexandria database"}, "values": {"sites": {"Mn": {"Vzz_1e21_V_per_m2": -0.31, "asymmetry": 0.0, "Vzz_axis": "along c", "isotope": "55Mn", "quadrupole_coupling_size_MHz": 2.44, "highest_NQR_line_MHz": 0.732}, "Ni1": {"Vzz_1e21_V_per_m2": 0.38, "asymmetry": 0.0, "isotope": "61Ni", "quadrupole_coupling_size_MHz": 1.49, "highest_NQR_line_MHz": 0.746}, "Ni2": {"Vzz_1e21_V_per_m2": -0.45, "asymmetry": 0.54, "isotope": "61Ni", "quadrupole_coupling_size_MHz": 1.76, "highest_NQR_line_MHz": 0.922}, "Ni3": {"Vzz_1e21_V_per_m2": 0.05, "asymmetry": 0.0, "isotope": "61Ni", "quadrupole_coupling_size_MHz": 0.207, "highest_NQR_line_MHz": 0.103}, "Ni4": {"Vzz_1e21_V_per_m2": -0.45, "asymmetry": 0.0, "isotope": "61Ni", "quadrupole_coupling_size_MHz": 1.75, "highest_NQR_line_MHz": 0.877}, "Ni5": {"Vzz_1e21_V_per_m2": 0.34, "asymmetry": 0.2, "isotope": "61Ni", "quadrupole_coupling_size_MHz": 1.32, "highest_NQR_line_MHz": 0.665}, "Ni6": {"Vzz_1e21_V_per_m2": 0.24, "asymmetry": 0.7, "isotope": "61Ni", "quadrupole_coupling_size_MHz": 0.922, "highest_NQR_line_MHz": 0.498}, "Zn1": {"Vzz_1e21_V_per_m2": 0.12, "asymmetry": 0.0, "isotope": "67Zn", "quadrupole_coupling_size_MHz": 0.351, "highest_NQR_line_MHz": 0.105}, "Zn2": {"Vzz_1e21_V_per_m2": 0.07, "asymmetry": 0.0, "isotope": "67Zn", "quadrupole_coupling_size_MHz": 0.209, "highest_NQR_line_MHz": 0.063}}}, "ground_state": {"method": "r²SCAN", "program": "our DFT code", "energy_above_hull_meV_per_atom": 19, "magnetic_order": "ferromagnetic"}, "notes_on_the_results": {"notes": ["By Löwdin's projections, Mn's d orbitals hold 5.73 electrons, and dxy + dx²−y² − (dxz + dyz)/2 − dz² is −0.02, with z along the axis of Vzz. These counts move charge from anions to cations, so they compare only between sites with like neighbours, and to about 0.03 electron. A positive imbalance makes Vzz more positive, but uneven p orbitals, which aren't counted, often outweigh it.", "The gradient at Ni1, Ni2, Ni3, Ni4, Ni5 and Ni6 is less sure than the known error says. In our repeats of gradients over 0.3 × 10²¹ V/m² that passed our other checks, our DFT code's and VASP's sizes differed by over a quarter at 17 of 48 sites of Ni and 12 of 44 of Ir, against 4% of all others.", "At Ni1, Ni2, Ni3, Ni4, Ni5, Ni6, Zn1 and Zn2, a coarser mesh of k-points may change the gradient by up to a quarter, or by 0.04 × 10²¹ V/m² where it is small."]}, "run_times": {"this_property": ["Our DFT code, r²SCAN single point with electric field gradients, 2 runs (20 atoms, spin-polarised): 62 s (392 k-points) and 1.8 min (900 k-points) on 16 vCPUs (AMD EPYC).", "Our DFT code, r²SCAN single point (20 atoms, 1,014 k-points, spin-polarised): 2.5 min on 16 vCPUs (AMD EPYC).", "Together these used 86 vCPU-minutes."]}}